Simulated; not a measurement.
{"subject": "A step of wet etching: the Ge–Si bond of Ge(SiH₃)(OH)₂–SiH₃, attacked in water by H₃O⁺ (hydrolysis), with 3 further water molecules", "context": "The cluster is a free molecule that stands for one site of SiGe, with no lattice to hold it. The etchant is met in acid baths. Clusters and etchants are crossed systematically, so this needn't be a workable etch, and one step's rate isn't a film's etch rate.", "cluster_smiles": "[OH][Ge:1]([OH])([SiH3])[SiH3:2]", "etchant_smiles": "[OH3+:3]", "numbered_atoms": "1 is the centre, 2 leaves it, and 3 or an atom like it attacks. Protons on N, O, S and halogens are free to move, so the names are of the starting forms.", "total_charge": 1, "method": {"search": "A learned potential (OrbMol-v2), with a correction for the solvent that we fitted to DFT, searched at random for the complexes, intermediates and saddles, with protons passing directly or by way of the other molecules. It kept only paths on which the named etchant breaks the named bond, though a water may bind the centre too, and which leave the cluster's other bonds whole. So an attack by another of the molecules, on another bond or on a capping group may be faster. Most of that search ran on a quicker network that we taught to copy the potential, which then refined the lowest. All structures are closed shells, so no path by way of radicals, or of the solid's own electrons and holes, was searched.", "structures_and_vibrations": "B3LYP-D4 in PySCF, in a C-PCM continuum of water with SMD's radii (but at least 2 Å for metals), then converged the lowest candidates, followed each saddle downhill to both its ends by relaxations in short steps, and gave the vibrations, by differences of its forces. Its basis is def2-SVP on H to F, and def2-TZVP on heavier atoms without the main groups' f functions, with diffuse functions on N, chalcogens and halogens. Every structure, vibration and energy here is from DFT or beyond. ", "energies": "Final energies are single points by PySCF, in the def2-TZVPD basis with density fitting, in SMD's continuum of water at 25 °C, with SMD18's radii for Br and I and at least 2 Å for each metal. Elements past Kr have def2's scalar-relativistic core potentials, and there is no other relativity, no spin–orbit coupling and no counterpoise correction. The second continuum is C-PCM, with 1.2 times the van der Waals radii (1.32 Å for H, and at least 2.4 Å for metals) and no surface tensions. The values in a vacuum are on the same structures. There most ions with two or more negative charges don't bind their last electrons, which only the basis holds in. CCSD(T) is a composite estimate of its basis limit in a vacuum, with ωB97M-V's solvation energy added: Hartree–Fock in quadruple zeta, MP2's correlation extrapolated from triple and quadruple zeta (both by PySCF), and Psi4's DLPNO-CCSD(T) less its local MP2 in triple zeta, with its normal cut-offs, but for a tight one on pairs and looser ones on triples. The bases are jun-cc-pV(n+d)Z for H, B to F and Al to Cl, cc-pwCVnZ for the d block, and aug-cc-pwCVnZ less its highest diffuse shell for the heavier p block, with core potentials from Cu on. The d block's outer cores and the heavier p block's d shells are correlated, and other cores are frozen. On 14 small reactions of ours, the local approximation was 0.014 eV (0.6% of their mean size) from canonical CCSD(T) on average, and at most 0.04 eV (3%), and bound every complex a little too weakly.", "charges_and_bond_orders": "Charges, Wiberg's bond orders (both in intrinsic atomic orbitals) and frontier levels are ωB97M-V's in SMD. Atoms are numbered by their lines in that point's own structure, and angles are in degrees.", "free_energies": "A free energy adds to each method's energy the zero-point and thermal terms of a rigid rotor and harmonic oscillator, with Grimme's free-rotor entropy for soft modes, at 1 mol/L. Each state is the lowest arrangement that was found for it, with no symmetry number or entropy of conformers, so values are for one bond. Changes of conformer and of hydrogen bonds, the moves of protons away from an intermediate's centre or within the reactants' and products' complexes, and a metal's uptake of water are all taken to be fast.", "barriers_and_rates": "The barrier is the largest rise in free energy along the path, from the separate reactants, their complex, or any intermediate that is reached before that rise's top. B3LYP-D4, with estimated thermal terms, judges which minima off the path are so reached. But where such a minimum seemed deep enough to raise the barrier, and its way in lay within about 30 kJ/mol of that top, ωB97M-V at 25 °C settles it for all methods. Every method's barrier is along the path that is lowest by ωB97M-V, which needn't be its own lowest. Rates are Eyring's, with no tunnelling or recrossing. The continuum is that of pure water at 25 °C at every temperature, which is a rough stand-in for a hot or concentrated bath, and its own entropy is counted in the energy. Bringing molecules together costs a gas's entropy here, so a barrier from the separate reactants probably grows too fast with temperature, by roughly 15 kJ/mol in 100 K, and these rates give no reliable activation energy."}, "known_errors": "These calculations missed their check against measurements, in every method. On 31 measured rates of molecules in water, ωB97M-V's barriers are 13 kJ/mol (17%) off on average, which is over a hundredfold in rate. It orders 49 of 53 clearly different pairs of molecules' rates rightly, but its differences are about as far off as the measured ones are large. Against 19 etch rates of Si, Ge and their compounds, each taken as one site's barrier, it's 27 kJ/mol (30%) off, and orders only 16 of 21 clear pairs rightly, so it doesn't predict selectivities. Its 22 activation energies are 30 kJ/mol (51%) too low on average. No molecule tested an oxidation, fluoride's attack on Si, or any bond of Si or Ge but Si–O, and nothing tested HfO₂, ZrO₂, a low-k film or any III–V compound but AlN. For bonds of Ge, ωB97M-V rightly makes SiGe slower than Si in TMAH, but with a barrier 40 kJ/mol (46%) too high. That of Ge in H₂O₂ is 57 (83%) too high, which wrongly makes it slower than Si there, though it really etches far faster. H₃O⁺ has to stay beside the bond, and one of its own few waters attacks, so its barrier is probably higher than in a bath. Water's own path also runs in such a bath, so a barrier above water's doesn't mean that this etchant slows the step. In our own tests, three new searches in place of the one, with an earlier and less thorough way of following them up, moved 102 barriers by 4 kJ/mol (6%) on average, 13 of them by over 10, and by at most 26. Converging and vibrating the structures again in a triple-zeta basis on every atom moved 21 smaller cases' barriers by 1.2 kJ/mol (1.4%) on average, and by at most 4. The forces leave out the grid's response. Adding it, on a finer grid, moved 34 structures' free energies by 0.3 kJ/mol on average (0.4% of a typical barrier), and by at most 3.", "separate_reactants": {"about": "The zero of every level is the cluster alone at 1 mol/L, and the etchant together with its waters at 1 mol/L, each in the continuum.", "cluster": {"centre": "Ge2", "centre's_charge": 0.85, "centre's_neighbours": [{"atoms": "Ge2–Si5", "group": "SiH₃, which leaves", "length_ang": 2.409, "bond_order": 0.93, "charge": 0.41}, {"atoms": "Ge2–O1", "group": "OH", "length_ang": 1.83, "bond_order": 0.74, "charge": -0.89, "hydrogen_bonds_accepted": 0, "angle_from_the_leaving_atom": 109}, {"atoms": "Ge2–O3", "group": "OH", "length_ang": 1.83, "bond_order": 0.74, "charge": -0.89, "hydrogen_bonds_accepted": 0, "angle_from_the_leaving_atom": 110}, {"atoms": "Ge2–Si4", "group": "SiH₃", "length_ang": 2.398, "bond_order": 0.96, "charge": 0.44, "angle_from_the_leaving_atom": 123}], "highest_filled_eV": -9.511, "lowest_empty_eV": 0.824}, "etchant_with_its_waters": {"molecules": "H₃O⁺ + 3 H₂O", "highest_filled_eV": -12.24, "imaginary_modes_counted_as_real_per_cm": ["30i"]}}, "mechanism": "direct: no adduct of the new group was found to lie on the path", "lowest_path_found": [{"point": "the reactants' complex", "molecules": "GeSi₂H₉O₂⁺ + 4 H₂O", "free_energy_at_25_C_kJ_per_mol": {"ωB97M-V": 20.4, "PBE0-D3(BJ)": 15.7, "r²SCAN-D4": 17.1, "LC-ωPBE-D3(BJ)": 22.4, "ωB97M-V in C-PCM": 19.2}, "energy_without_thermal_terms_by_ωB97M-V_kJ_per_mol": -48.1, "centre": "Ge2", "centre's_charge": 0.8, "centre's_neighbours": [{"atoms": "Ge2–Si5", "group": "SiH₃, which leaves", "length_ang": 2.411, "bond_order": 0.94, "charge": 0.46}, {"atoms": "Ge2–O1", "group": "OH₂", "length_ang": 1.92, "bond_order": 0.58, "charge": -0.69, "hydrogen_bonds_accepted": 0, "angle_from_the_leaving_atom": 103}, {"atoms": "Ge2–O3", "group": "OH", "length_ang": 1.812, "bond_order": 0.8, "charge": -0.83, "hydrogen_bonds_accepted": 1, "angle_from_the_leaving_atom": 112}, {"atoms": "Ge2–Si4", "group": "SiH₃", "length_ang": 2.405, "bond_order": 0.95, "charge": 0.47, "angle_from_the_leaving_atom": 126}]}, {"point": "saddle 1", "what": "Between the two ends of its descents, Ge2–O7 forms, Ge2–Si5 breaks, H11 moves from O3 to Si5, H22 moves from O7 to O9 and H23 moves from O8 to O3.", "unstable_mode_per_cm": "105i", "that_mode_mostly_changes": ["Si5–H11", "Ge2–Si5"], "free_energy_at_25_C_kJ_per_mol": {"ωB97M-V": 193.7, "PBE0-D3(BJ)": 185.3, "r²SCAN-D4": 182.5, "LC-ωPBE-D3(BJ)": 205.5, "ωB97M-V in C-PCM": 207.1}, "energy_without_thermal_terms_by_ωB97M-V_kJ_per_mol": 128.2, "centre": "Ge2", "centre's_charge": 1.27, "centre's_neighbours": [{"atoms": "Ge2–Si5", "group": "SiH₃, which leaves", "length_ang": 3.419, "bond_order": 0.15, "charge": -0.23}, {"atoms": "Ge2–O1", "group": "OH", "length_ang": 1.797, "bond_order": 0.77, "charge": -0.81, "hydrogen_bonds_accepted": 1, "angle_from_the_leaving_atom": 84}, {"atoms": "Ge2–O3", "group": "OH₂", "length_ang": 1.902, "bond_order": 0.55, "charge": -0.69, "hydrogen_bonds_accepted": 0, "angle_from_the_leaving_atom": 68}, {"atoms": "Ge2–Si4", "group": "SiH₃", "length_ang": 2.392, "bond_order": 0.91, "charge": 0.49, "angle_from_the_leaving_atom": 76}, {"atoms": "Ge2–O7", "group": "OH", "length_ang": 1.819, "bond_order": 0.71, "charge": -0.79, "hydrogen_bonds_accepted": 1, "angle_from_the_leaving_atom": 165}], "other_changing_bonds": [{"atoms": "O3–H11", "length_ang": 1.022, "bond_order": 0.66}, {"atoms": "O3–H23", "length_ang": 1.06, "bond_order": 0.6}, {"atoms": "Si5–H11", "length_ang": 2.3, "bond_order": 0.17}, {"atoms": "O7–H22", "length_ang": 1.483, "bond_order": 0.21}, {"atoms": "O8–H23", "length_ang": 1.45, "bond_order": 0.23}, {"atoms": "O9–H22", "length_ang": 1.042, "bond_order": 0.62}]}, {"point": "the products' complex", "molecules": "GeSiH₆O₃ + SiH₄ + H₃O⁺ + 2 H₂O", "free_energy_at_25_C_kJ_per_mol": {"ωB97M-V": -0.1, "PBE0-D3(BJ)": 9.4, "r²SCAN-D4": -0.9, "LC-ωPBE-D3(BJ)": 7.9, "ωB97M-V in C-PCM": 5.4}, "energy_without_thermal_terms_by_ωB97M-V_kJ_per_mol": -61.0, "centre": "Ge2", "centre's_charge": 1.33, "centre's_neighbours": [{"atoms": "Ge2–Si5", "group": "SiH₄, which leaves", "length_ang": 4.216, "bond_order": 0, "charge": 0.58}, {"atoms": "Ge2–O1", "group": "OH", "length_ang": 1.805, "bond_order": 0.75, "charge": -0.83, "hydrogen_bonds_accepted": 1}, {"atoms": "Ge2–O3", "group": "OH", "length_ang": 1.803, "bond_order": 0.74, "charge": -0.82, "hydrogen_bonds_accepted": 1}, {"atoms": "Ge2–Si4", "group": "SiH₃", "length_ang": 2.402, "bond_order": 0.91, "charge": 0.45}, {"atoms": "Ge2–O6", "group": "OH", "length_ang": 1.817, "bond_order": 0.71, "charge": -0.81, "hydrogen_bonds_accepted": 1}], "imaginary_modes_counted_as_real_per_cm": ["24i"]}], "barrier": {"at_25_C_kJ_per_mol": {"ωB97M-V": 193.7, "PBE0-D3(BJ)": 185.3, "r²SCAN-D4": 182.5, "LC-ωPBE-D3(BJ)": 205.5, "ωB97M-V in C-PCM": 207.1}, "range_over_the_methods_kJ_per_mol": 24.6, "that_range_as_percent_of_ωB97M-V's_barrier": 13, "by_ωB97M-V_it_runs": "from the separate reactants to saddle 1", "its_parts_by_ωB97M-V_kJ_per_mol": {"energy_in_a_vacuum": 159.7, "the_continuum": -31.5, "zero_point_energy": 4.4, "thermal_enthalpy": -7.1, "minus_T_times_entropy": 68.1}, "the_same_rise_by_the_structures'_B3LYP-D4_kJ_per_mol": 199.6}, "rates": [{"celsius": 25, "barrier_by_ωB97M-V_kJ_per_mol": 193.7, "log10_of_the_rate_per_second_with_1_mol_per_L_of_etchant": {"ωB97M-V": -21.1, "PBE0-D3(BJ)": -19.7, "r²SCAN-D4": -19.2, "LC-ωPBE-D3(BJ)": -23.2, "ωB97M-V in C-PCM": -23.5}, "log10_of_the_dilute_rate_constant_from_the_separate_reactants_by_ωB97M-V_L_per_mol_s": -21.1}, {"celsius": 80, "barrier_by_ωB97M-V_kJ_per_mol": 205.7, "log10_of_the_rate_per_second_with_1_mol_per_L_of_etchant": {"ωB97M-V": -17.6, "PBE0-D3(BJ)": -16.3, "r²SCAN-D4": -15.9, "LC-ωPBE-D3(BJ)": -19.3, "ωB97M-V in C-PCM": -19.5}}, {"celsius": 160, "barrier_by_ωB97M-V_kJ_per_mol": 223.2, "log10_of_the_rate_per_second_with_1_mol_per_L_of_etchant": {"ωB97M-V": -14.0, "PBE0-D3(BJ)": -13.0, "r²SCAN-D4": -12.6, "LC-ωPBE-D3(BJ)": -15.4, "ωB97M-V in C-PCM": -15.6}}], "another_path": {"mechanism": "dissociative: the bond breaks before the new group binds", "points": ["the reactants' complex", {"point": "saddle 2", "what": "Between the two ends of its descents, Ge2–Si5 breaks and H20 moves from O6 to Si5.", "unstable_mode_per_cm": "1219i", "that_mode_mostly_changes": ["O6–H20", "Si5–H20"], "free_energy_at_25_C_kJ_per_mol": {"ωB97M-V": 206.2, "PBE0-D3(BJ)": 194.2, "r²SCAN-D4": 182.1, "LC-ωPBE-D3(BJ)": 214.4, "ωB97M-V in C-PCM": 203.7}, "energy_without_thermal_terms_by_ωB97M-V_kJ_per_mol": 145.7, "centre": "Ge2", "centre's_charge": 1.06, "centre's_neighbours": [{"atoms": "Ge2–Si5", "group": "SiH₄, which leaves", "length_ang": 2.782, "bond_order": 0.38, "charge": 0.52}, {"atoms": "Ge2–O1", "group": "OH", "length_ang": 1.777, "bond_order": 0.84, "charge": -0.86, "hydrogen_bonds_accepted": 0, "angle_from_the_leaving_atom": 112}, {"atoms": "Ge2–O3", "group": "OH", "length_ang": 1.778, "bond_order": 0.84, "charge": -0.86, "hydrogen_bonds_accepted": 0, "angle_from_the_leaving_atom": 110}, {"atoms": "Ge2–Si4", "group": "SiH₃", "length_ang": 2.404, "bond_order": 0.91, "charge": 0.49, "angle_from_the_leaving_atom": 97}], "other_changing_bonds": [{"atoms": "Si5–H20", "length_ang": 1.736, "bond_order": 0.46}, {"atoms": "O6–H20", "length_ang": 1.449, "bond_order": 0.21}]}, {"point": "intermediate 1", "what": "an intermediate with the bond broken and nothing in its place", "molecules": "GeSiH₅O₂⁺ + SiH₄ + 4 H₂O", "free_energy_at_25_C_kJ_per_mol": {"ωB97M-V": 122.5, "PBE0-D3(BJ)": 128.0, "r²SCAN-D4": 120.8, "LC-ωPBE-D3(BJ)": 139.2, "ωB97M-V in C-PCM": 121.8}, "energy_without_thermal_terms_by_ωB97M-V_kJ_per_mol": 65.6, "centre": "Ge2", "centre's_charge": 1.26, "centre's_neighbours": [{"atoms": "Ge2–Si5", "group": "SiH₄, which leaves", "length_ang": 3.416, "bond_order": 0.08, "charge": 0.72}, {"atoms": "Ge2–O1", "group": "OH", "length_ang": 1.746, "bond_order": 0.95, "charge": -0.84, "hydrogen_bonds_accepted": 0, "angle_from_the_leaving_atom": 92}, {"atoms": "Ge2–O3", "group": "OH", "length_ang": 1.745, "bond_order": 0.95, "charge": -0.84, "hydrogen_bonds_accepted": 0, "angle_from_the_leaving_atom": 88}, {"atoms": "Ge2–Si4", "group": "SiH₃", "length_ang": 2.408, "bond_order": 0.9, "charge": 0.55, "angle_from_the_leaving_atom": 108}]}, {"point": "held point 1", "what": "No lower saddle was found for this part, in which Ge2–O6 forms. In its place this is the structure relaxed with Ge2–O6 held apart, from which DFT falls to the bonded side when it's let go.", "force_left_on_that_bond_eV_per_ang": 0.02, "free_energy_at_25_C_kJ_per_mol": {"ωB97M-V": 122.3, "PBE0-D3(BJ)": 132.2, "r²SCAN-D4": 123.3, "LC-ωPBE-D3(BJ)": 138.4, "ωB97M-V in C-PCM": 119.3}, "energy_without_thermal_terms_by_ωB97M-V_kJ_per_mol": 69.7, "note": "By ωB97M-V, with the thermal terms, it lies under a neighbouring minimum, and so is no barrier from that side.", "centre": "Ge2", "centre's_charge": 1.26, "centre's_neighbours": [{"atoms": "Ge2–Si5", "group": "SiH₄, which leaves", "length_ang": 3.296, "bond_order": 0.09, "charge": 0.7}, {"atoms": "Ge2–O1", "group": "OH", "length_ang": 1.756, "bond_order": 0.88, "charge": -0.81, "hydrogen_bonds_accepted": 1, "angle_from_the_leaving_atom": 77}, {"atoms": "Ge2–O3", "group": "OH", "length_ang": 1.739, "bond_order": 0.97, "charge": -0.83, "hydrogen_bonds_accepted": 0, "angle_from_the_leaving_atom": 97}, {"atoms": "Ge2–Si4", "group": "SiH₃", "length_ang": 2.413, "bond_order": 0.89, "charge": 0.54, "angle_from_the_leaving_atom": 110}, {"atoms": "Ge2–O6", "group": "OH₂", "length_ang": 3.459, "bond_order": 0, "charge": -0.75, "hydrogen_bonds_accepted": 1, "angle_from_the_leaving_atom": 130}]}, "the products' complex"], "barrier_at_25_C_kJ_per_mol": {"ωB97M-V": 206.2, "PBE0-D3(BJ)": 194.2, "r²SCAN-D4": 182.1, "LC-ωPBE-D3(BJ)": 214.4, "ωB97M-V in C-PCM": 203.7}}, "net_reaction": {"about": "That bond's reaction with the neutral reagent, between separate molecules in the continuum with no explicit water, each at 1 mol/L but for water, which is pure. Against eight measured equilibria, ωB97M-V's net reactions are 28 kJ/mol (109%) too favourable for the four in which HF replaces a borate's OH, and 6 (47%) off on average for the rest.", "smiles": "O + [OH][Ge]([OH])([SiH3])[SiH3] >> [OH][Ge]([OH])([OH])[SiH3] + [SiH4]", "free_energy_at_25_C_kJ_per_mol": {"ωB97M-V": -41.9, "PBE0-D3(BJ)": -27.2, "r²SCAN-D4": -40.2, "LC-ωPBE-D3(BJ)": -33.3, "CCSD(T)": -37.3, "ωB97M-V in C-PCM": -43.0}, "energy_without_thermal_terms_by_ωB97M-V_kJ_per_mol": -25.1}, "other_saddles_or_held_points": {"about": "These are the structures' own B3LYP-D4 energies, with no thermal terms, above the reactants' complex. None is on the paths above.", "list": [{"between": ["the reactants' complex", "an adduct"], "is_a_saddle": true, "energy_kJ_per_mol": 30.0, "changing_bonds_ang": ["O–H 1.26", "Ge–O 2.72", "O–H 1.16"]}, {"between": ["an intermediate with the bond broken and a new group on the centre", "an adduct"], "is_a_saddle": true, "energy_kJ_per_mol": 207.0, "changing_bonds_ang": ["Ge–Si 3.54", "O–H 1.03", "O–H 1.53"]}]}, "starts_in_the_search": 8774, "series": ["Ge–SiH₃, with OH or SiH₃ on the centre, in which what changes is the number of SiH₃ groups on the centre", "Ge(SiH₃)–SiH₃, with H or OH on the centre, in which what changes is the number of OH groups on the centre", "Ge(SiH₃)–SiH₃, with OH or F on the centre, in which what changes is the number of F groups on the centre", "M(OH)₂ with two M′H₃ groups, one of which leaves, in which what changes is the elements M and M′", "Ge(SiH₃)(OH)₂–SiH₃ with each etchant"], "structures_ang": {"the separate cluster": ["O -0.869 -1.745 0.795", "Ge -0.064 -0.153 0.389", "O 0.074 0.758 1.970", "Si 2.197 -0.765 -0.128", "Si -1.464 1.079 -1.136", "H -1.830 -1.659 0.901", "H -0.764 1.171 2.234", "H 2.761 -1.532 1.010", "H 2.994 0.466 -0.354", "H 2.204 -1.599 -1.355", "H -0.835 2.392 -1.423", "H -1.609 0.303 -2.392", "H -2.795 1.282 -0.510"], "the reactants' complex": ["O 0.720 1.159 0.498", "Ge 0.771 -0.759 0.421", "O -0.860 -1.152 -0.265", "Si 0.721 -1.451 2.723", "Si 2.531 -1.209 -1.165", "O 0.320 2.086 -1.846", "O -0.903 -0.168 -2.849", "O -1.165 1.993 1.981", "O -2.834 0.005 1.257", "H -0.016 1.536 1.125", "H -0.932 -0.877 -1.211", "H -0.563 -1.017 3.317", "H 1.870 -0.822 3.416", "H 0.842 -2.928 2.742", "H 3.771 -0.562 -0.675", "H 2.132 -0.664 -2.483", "H 2.695 -2.680 -1.229", "H -0.097 1.317 -2.307", "H 1.142 2.266 -2.328", "H 0.589 1.589 -0.432", "H -0.385 -0.684 -3.488", "H -1.770 -0.042 -3.268", "H -1.858 1.301 1.795", "H -0.961 1.916 2.927", "H -3.564 0.296 0.689", "H -2.197 -0.450 0.653"], "saddle 1": ["O -0.706 -0.624 -1.118", "Ge 0.920 -0.237 -0.460", "O 0.671 1.005 0.960", "Si 2.799 0.285 -1.844", "Si 0.219 2.903 -1.621", "O -2.507 -1.174 0.831", "O 1.087 -1.742 0.548", "O -1.326 0.713 2.450", "O -0.845 -2.819 1.756", "H -0.991 0.024 -1.785", "H 0.525 1.848 0.400", "H 3.547 1.331 -1.117", "H 3.603 -0.950 -2.016", "H 2.241 0.756 -3.128", "H -0.681 4.065 -1.246", "H 1.280 3.642 -2.409", "H -0.595 2.333 -2.770", "H -3.414 -1.405 0.575", "H -1.905 0.063 1.986", "H -2.009 -0.942 0.005", "H 1.956 -1.843 0.972", "H -0.008 -2.424 1.279", "H -0.159 0.865 1.604", "H -1.091 0.299 3.296", "H -1.639 -2.239 1.410", "H -0.972 -3.733 1.442"], "the products' complex": ["O 0.333 -0.149 -2.529", "Ge 0.552 -0.792 -0.856", "O -1.103 -0.633 -0.160", "Si 1.599 -2.944 -0.656", "Si -0.496 -1.177 3.210", "O 1.416 0.593 -0.057", "O 0.012 2.779 -0.244", "O -0.415 2.478 -2.738", "O -2.100 1.728 0.723", "H 1.057 -0.395 -3.128", "H -1.665 -1.414 -0.293", "H 0.646 -3.935 -1.203", "H 2.851 -2.892 -1.444", "H 1.859 -3.165 0.783", "H -0.219 -1.489 4.635", "H -1.175 -2.333 2.579", "H 0.788 -0.913 2.516", "H 1.714 0.385 0.845", "H 0.193 2.958 -3.323", "H -1.361 0.025 3.134", "H 0.644 1.997 -0.103", "H -0.868 2.460 0.195", "H -0.164 2.770 -1.263", "H -0.135 1.529 -2.778", "H -2.126 1.717 1.694", "H -1.838 0.810 0.460"], "saddle 2": ["O 1.485 -0.647 1.092", "Ge 0.551 -1.494 -0.161", "O 0.497 -0.641 -1.720", "Si 1.299 -3.763 -0.418", "Si -2.035 -2.077 0.680", "O -1.555 0.784 0.628", "O 1.098 3.583 -0.463", "O -0.640 1.832 -1.675", "O 0.675 1.887 1.662", "H 1.227 0.293 1.277", "H 0.114 0.274 -1.709", "H 0.430 -4.381 -1.442", "H 2.713 -3.690 -0.852", "H 1.153 -4.409 0.904", "H -3.137 -1.699 -0.229", "H -1.610 -3.475 0.439", "H -2.328 -1.853 2.111", "H -1.408 1.185 -0.271", "H -0.838 1.197 1.179", "H -1.154 -0.598 0.458", "H 1.998 3.614 -0.826", "H 0.831 4.512 -0.367", "H -0.033 2.544 -1.358", "H -1.095 2.177 -2.458", "H 0.897 2.574 0.988", "H 0.866 2.272 2.531"], "intermediate 1": ["O 0.940 -1.972 -0.409", "Ge 0.260 -1.762 1.185", "O -1.351 -1.097 1.270", "Si 1.152 -3.024 3.032", "Si 1.466 1.424 1.440", "O 0.613 1.945 -2.671", "O -2.289 0.214 -0.824", "O -0.269 -0.679 -2.371", "O -1.373 2.733 -0.943", "H 0.473 -1.496 -1.164", "H -1.694 -0.608 0.460", "H 0.559 -4.369 2.887", "H 0.697 -2.295 4.232", "H 2.613 -2.990 2.826", "H 2.566 1.755 2.370", "H 0.191 2.076 1.795", "H 1.834 1.598 0.022", "H -0.637 2.554 -1.581", "H -1.128 -0.432 -1.942", "H 1.486 2.024 -2.256", "H -2.063 1.186 -0.836", "H -3.243 0.145 -0.982", "H 0.402 0.984 -2.637", "H -0.495 -1.217 -3.147", "H -1.946 3.376 -1.388", "H 1.236 -0.073 1.631"], "held point 1": ["O -0.808 0.227 -0.079", "Ge 0.809 0.009 0.570", "O 1.565 1.559 0.800", "Si 1.748 -1.928 1.660", "Si 1.308 -0.173 -2.684", "O -1.204 -1.893 2.643", "O -1.673 2.457 -1.451", "O -2.177 -1.998 0.107", "O 0.527 3.652 -0.388", "H -1.194 -2.656 3.242", "H 1.128 2.357 0.352", "H 0.960 -3.079 1.187", "H 1.688 -1.650 3.105", "H 3.132 -1.931 1.139", "H 0.931 1.250 -2.791", "H 1.642 -0.415 -1.215", "H 0.196 -1.089 -3.004", "H -1.579 -1.169 3.169", "H -1.369 -0.616 -0.082", "H -1.431 1.601 -1.028", "H -1.582 2.302 -2.403", "H -1.965 -2.090 1.068", "H 2.554 -0.495 -3.410", "H -3.139 -1.886 0.061", "H 0.244 4.328 0.247", "H -0.307 3.324 -0.815"]}, "run_times": ["search by a learned potential (OrbMol-v2) plus a model of solvation (26 atoms): 692 s on 32 vCPUs (AMD EPYC).", "convergence of saddles, with the descents to their ends, by B3LYP-D4 in C-PCM water, in PySCF, 8 runs (26 atoms): 64 to 1,308 s each on 8 vCPUs (AMD EPYC, Intel Xeon).", "relaxation of the lowest candidates by B3LYP-D4 in C-PCM water, in PySCF, 3 runs (26 atoms): 375 to 611 s each on 8 vCPUs (AMD EPYC).", "vibrations by B3LYP-D4 in C-PCM water, in PySCF, 7 runs (13 to 26 atoms): 110 to 871 s each on 16 vCPUs (AMD EPYC, Intel Xeon).", "search by a learned potential (OrbMol-v2) plus a model of solvation, 3 runs (11 to 13 atoms): 35 to 310 s each on 16 vCPUs (AMD EPYC).", "relaxation of the lowest candidates by B3LYP-D4 in C-PCM water, in PySCF, 5 runs (3 to 13 atoms): 15 to 128 s each on 4 vCPUs (AMD EPYC).", "vibrations by B3LYP-D4 in C-PCM water, in PySCF, 4 runs (3 to 13 atoms): 7 to 236 s each on 4 vCPUs (AMD EPYC, Intel Xeon).", "search by a learned potential (OrbMol-v2) plus a model of solvation, 2 runs (3 to 5 atoms): 10 to 16 s each on 4 vCPUs (AMD EPYC).", "def2-TZVPD single points in PySCF, in four functionals in SMD water, and in ωB97M-V also in C-PCM and a vacuum, 11 runs (3 to 26 atoms): 18 to 1,112 s each on 4 vCPUs (AMD EPYC, Intel Xeon)."]}